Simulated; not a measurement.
{"formula": "FeRhPd6", "space_group": "P4/mmm", "property": "Bader charges", "method": {"name": "r²SCAN, with Bader's analysis of the density", "program": "our DFT code", "known_error": "In our tests on over 100 crystals, our DFT code's and VASP's mean charges of an element differed by 0.01 e in the median, and by about 0.3 e at most, in perchlorates, where our DFT code's match a calculation with all the electrons."}, "notes": ["Sites are numbered by element in the order of the structure's list, and are given only where an element's atoms differ by 0.05 e or more.", "A Bader charge is not an oxidation state: in a salt it's usually smaller, and in an alloy it also counts how the atoms share the space.", "Our own script averages the atoms' charges, and gives any maximum of the density on a bond between two like atoms of a non-metal or metalloid to those atoms.", "Electrons between the atoms, as in an electride, count as an atom's unless the density has a maximum there.", "The remaining notes are on the crystal's structure and ground state.", "r²SCAN puts the magnetic metals Cr, Fe and Co too low in energy beside many of their compounds, so one that has been made can seem unstable, most of all where that element is among its competing phases.", "r²SCAN can give a metal moments that are too large, or that the real one lacks, and can choose the wrong order."], "caution": "The crystal's structure or ground state is in some doubt; see the notes after the results.", "structure": {"cell": {"a": 3.878, "c": 7.754}, "sites": [["Fe", "1a", 0, 0, 0], ["Rh", "1b", 0, 0, 0.5], ["Pd", "1c", 0.5, 0.5, 0], ["Pd", "1d", 0.5, 0.5, 0.5], ["Pd", "4i", 0, 0.5, 0.2452]], "relaxed_in": "r²SCAN", "starting_structure": "a calculated one from the Alexandria database"}, "values": {"mean_charges_e": {"Fe": 0.85, "Rh": 0.1, "Pd": -0.16}, "charges_of_unlike_sites_e": {"Pd1": -0.24, "Pd2": -0.06, "Pd3": -0.16}, "mean_basin_volumes_Å3": {"Fe": 10.7, "Rh": 15.0, "Pd": 15.2}}, "ground_state": {"method": "r²SCAN", "program": "our DFT code", "energy_above_hull_meV_per_atom": 68, "magnetic_order": "ferromagnetic"}, "notes_on_the_results": {"notes": ["The remaining notes are on the crystal's structure and ground state.", "The ground state leaves out spin–orbit coupling, which is strong on Rh, and can change or remove the moments, and with them the order and any gap."]}, "run_times": {"this_property": ["Our DFT code, r²SCAN single point with Bader charges (8 atoms, 784 k-points, spin-polarised): 97 s on 4 vCPUs (AMD EPYC)."]}}